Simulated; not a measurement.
{"formula": "SrNbF6", "space_group": "R-3m", "property": "band gap and magnetic moments under pressure", "method": {"name": "r²SCAN, from cells of slightly less and more volume with the shape and atoms relaxed, at 0 K", "program": "dft", "known_error": "In our tests of r²SCAN on nine mostly stiff crystals without moments, the gap's dE/d ln V was on average 1.0 eV from the measured one and its dE/dP 7 meV per GPa, though a soft crystal's error per GPa can be many times that, and those tests say nothing of a magnet's slopes."}, "notes": ["The remaining notes are on the crystal's structure and ground state.", "r²SCAN can choose the wrong magnetic order, or give one to a crystal that really has none."], "caution": "Some of these results are doubtful; see the notes after them.", "values": {"gap_slope_with_pressure_meV_per_GPa": 3.1, "gap_slope_with_log_volume_eV": -0.16, "least_direct_gap_slope_with_log_volume_eV": -0.56, "log_moment_slope_with_log_volume": 0.03, "hydrostatic_bulk_modulus_GPa": 50.4}, "structure": {"cell": {"a": 6.337, "c": 14.621}, "sites": [["Sr", "3a", 0, 0, 0], ["Nb", "3b", 0, 0, 0.5], ["F", "18h", 0.1524, 0.8476, 0.5728]], "relaxed_in": "r²SCAN", "starting_structure": "a calculated one from the Open Quantum Materials Database"}, "ground_state": {"method": "r²SCAN", "program": "dft", "energy_above_hull_meV_per_atom": 62, "band_gap_eV": 0.73, "magnetic_order": "ferromagnetic", "kind_of_order_is_decided_in_this_method": false}, "notes_on_the_results": {"notes": ["With 2% less and more volume (steps of 0.02 in ln V), and the shape and atoms relaxed, in the same magnetic order, the pressure changes by +1.06 and −0.96 GPa, which is a bulk modulus of 50.4 GPa. Each 1% of volume changes a by 0.17% and c by 0.65%.", "The r²SCAN gap changes by +3 meV when squeezed and by −3 meV when stretched, so dE/d ln V is −0.16 eV and dE/dP is 3.1 meV per GPa.", "The least direct gap changes by +11 meV when squeezed and by −11 meV when stretched, so its dE/d ln V is −0.56 eV and its dE/dP is 11.1 meV per GPa.", "The integral of the spin density's size, which is 0.13 μB per atom, changes by −0.07% when squeezed and by +0.07% when stretched, so d ln m/d ln V is 0.03. The net moment doesn't change.", "Its elastic constants didn't settle whether the structure is mechanically stable, and these results are for it with its symmetry kept.", "A slope of under 1 eV in the volume is within the method's error, so even its sign is unsure.", "The remaining notes are on the crystal's structure and ground state.", "The crystal's relaxation began in space group Fm-3m with 8 atoms in the primitive cell, and didn't keep that symmetry.", "The magnetic order is undecided, since the lowest states are too close to rank with confidence.", "The gap depends on the order: in r²SCAN and on the same k-points, another state, with opposed spins and no net moment, has a gap that is 0.07 eV wider.", "Without a U, the gap in r²SCAN of a compound with moments on an open d shell can be several times too narrow."]}, "run_times": {"this_property": ["r²SCAN relaxation in a fixed cell, 7 runs (8 atoms, 6×6×6 k-mesh, spin-polarised): from 5 s to 17 s (both of those: 2 steps) on 16 vCPUs, summing to 77 s.", "r²SCAN single point with band energies, 3 runs (8 atoms, 6×6×6 k-mesh, bands at 37 k-points, spin-polarised): 28 to 29 s each on 4 vCPUs (Intel Xeon), summing to 86 s.", "Together these used 26 vCPU-minutes."]}}